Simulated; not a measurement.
{"formula": "C10H6Te2", "space_group": "P-1", "property": "orbital make-up of the electronic states", "method": {"name": "r²SCAN+rVV10, with Löwdin's projections of the states", "program": "our DFT code", "known_error": "In our tests on 61 crystals, our DFT code and VASP agreed within 0.05 eV on a centre and 1 point on a share nine times in ten, but another choice of orbitals often changes a share by 10 to 60% of itself, and typically moves a centre by 0.1 eV, or by 0.3 for an early metal's d and 0.7 for a metal's p."}, "notes": ["Our DFT code projects the states on free atoms' orbitals, made orthogonal by Löwdin's method, and our own script averages over energy, so counts and shares are approximate.", "A shell's centre is the mean energy of the middle 80% of its filled states, over all its element's atoms, and its marks are the means around their 10% and 90% points. Its count includes its share of the bonds, so a formally empty shell has one too.", "Energies are from the valence-band top, and states are counted down to −12 eV, or −17 for C 2p, Te 5s and Te 5p. A shell may have gaps between its marks, so its centre is a mean and needn't be a level. Weight in a distant band can pull a mark far out, and the centre too.", "The shares of the highest filled and the lowest empty state are means over any states that are degenerate with them. Those within 0.3 eV can differ, since a flatter band nearby can outweigh that state.", "The rest of the states lies in shells that aren't named, such as most elements' outer s, or in no orbital, as between the atoms.", "These states are calculated without spin–orbit coupling, which would split Te 5p.", "The remaining notes are on the crystal's structure and ground state.", "In a crystal of molecules, the gap in r²SCAN+rVV10 was typically 35 to 45% narrower than by G₀W₀ in our tests."], "structure": {"cell": {"a": 5.721, "b": 7.903, "c": 10.282, "alpha": 96.49, "beta": 102.89, "gamma": 90.95}, "sites": [["C", "2i", 0.0976, 0.0756, 0.1292], ["C", "2i", 0.1277, 0.0159, 0.8994], ["C", "2i", 0.1292, 0.9467, 0.6668], ["C", "2i", 0.2234, 0.0923, 0.0308], ["C", "2i", 0.2418, 0.0248, 0.789], ["C", "2i", 0.2676, 0.6547, 0.1979], ["C", "2i", 0.2739, 0.5694, 0.9557], ["C", "2i", 0.3766, 0.5777, 0.0937], ["C", "2i", 0.3876, 0.6557, 0.327], ["C", "2i", 0.3958, 0.4932, 0.8641], ["H", "2i", 0.0935, 0.7103, 0.1722], ["H", "2i", 0.1004, 0.6233, 0.9232], ["H", "2i", 0.1964, 0.9438, 0.5763], ["H", "2i", 0.3241, 0.7085, 0.4139], ["H", "2i", 0.3942, 0.1636, 0.0528], ["H", "2i", 0.4141, 0.0929, 0.8043], ["Te", "2i", 0.1972, 0.1713, 0.3324], ["Te", "2i", 0.2874, 0.4632, 0.6545]], "relaxed_in": "r²SCAN+rVV10", "starting_structure": "a measured one from the Crystallography Open Database"}, "values": {"filled_shells": {"C 2p": {"electrons_per_atom": 3.1, "centre_eV": -5.73, "lower_mark_eV": -11.8, "upper_mark_eV": -1.8}, "H 1s": {"electrons_per_atom": 0.7, "centre_eV": -6.87, "lower_mark_eV": -10.5, "upper_mark_eV": -3.5}, "Te 5s": {"electrons_per_atom": 1.7, "centre_eV": -10.51, "lower_mark_eV": -13.3, "upper_mark_eV": -4.9}, "Te 5p": {"electrons_per_atom": 3.7, "centre_eV": -2.72, "lower_mark_eV": -6.2, "upper_mark_eV": -0.4}}, "shares_within_0.3_eV_of_the_valence_band_top_percent": {"Te 5p": 53, "C 2p": 45, "the rest": 1}, "shares_within_0.3_eV_of_the_conduction_band_bottom_percent": {"C 2p": 77, "Te 5p": 14, "H 1s": 1, "the rest": 8}, "shares_of_the_highest_filled_state_percent": {"Te 5p": 50, "C 2p": 49, "the rest": 1}, "shares_of_the_lowest_empty_state_percent": {"C 2p": 80, "Te 5p": 12, "the rest": 7}}, "ground_state": {"method": "r²SCAN+rVV10", "program": "our DFT code", "energy_above_hull_meV_per_atom": 300, "magnetic_order": "none"}, "run_times": {"this_property": ["Our DFT code, r²SCAN+rVV10 single point with density of states (36 atoms, 60 k-points, 420-point k-mesh for the density of states): 92 s on 16 vCPUs (AMD EPYC)."]}}